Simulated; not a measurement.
{"series": "Pairs of H in oxygen vacancies in amorphous In–Ga oxide (In:Ga = 3:1)", "what_changes": "the site, named by the metals about the O that was taken out", "about": "These values are gathered from the members' own records, and the series may have further members that aren't given here. A pair of members is compared in the methods that have both. The methods disagree on it if two put it in opposite orders, each by more than any stated margin, and it's otherwise too close to tell if one is within that margin. Signs are counted likewise. A percentage is null where the mean size is within the margin. Agreement between methods doesn't show that they're right.", "quantities": [{"quantity": "the level (+2/0) from the conduction edge, in eV", "methods_and_checks": ["Plane-wave PAW DFT, in periodic amorphous cells of about 72 metal atoms that a learned potential quenched and r²SCAN relaxed. r²SCAN found the structures, and the hybrids are single points there. DD-PBE0 has 1/ε∞ of exact exchange, and HISS is a double range-separated hybrid. \"HSE06, relaxed\" is no single point, but has each structure converged again in HSE06. At each charge DFT relaxed starting structures about the site, and for a full shell that stayed there a learned potential proposed more. The lowest form at the site was taken, which needn't be the lowest in the cell. Where hops were searched, it then settled, step by step, into any lower minimum that it reaches with its electrons kept, either over less than 0.2 eV or, if that minimum is no hop away, by a way no higher than its lowest hop. Values are for the settled form unless they say otherwise. At charge 0 only forms with both H on metals were searched, and others may lie lower. At +2, which was searched less widely, the pair is H₂, or one H on metal with a hydroxyl near it. A formation energy has the Fermi level at the conduction edge, counts O from ½O₂ and H from ½H₂ at rest, and has Kumagai and Oba's correction for a charge's images. A level (q/q′) is the Fermi level at which those charges tie. Levels are counted from the same method's conduction edge in the perfect cell, with its atoms at rest, so a negative one is in the gap and a positive one in the band. A site that has no such form, as one that traps nothing, has no value. From each method's conduction edge, 29 levels lay on average 0.57 eV higher in r²SCAN than in the RPA with G₀W₀'s edge, and 0.40 higher in HSE06 (19 and 14% of G₀W₀'s gap). DD-PBE0's and HISS's differed from the RPA's by 2 and 5% of it (root mean squares), though their gaps are 17% wider. In a larger sample r²SCAN's offset from the RPA was about 60% greater in Ga₂O₃ than in In-rich films, and HSE06's 35% (from seven and eight levels), so both probably understate a fall in levels with Ga. Shallow forms may ionise in a larger cell, and are commonest in films with little Ga. We found no measured thermodynamic level or formation energy of this defect in an amorphous film, so those and their trends with composition are unchecked. HSE06's gap of amorphous InGaZnO₄ is 21% under measured ones, and DD-PBE0's and HISS's are 8 to 9% over."], "members": [{"member": "cell 1, site 102 (In2Ga2)", "r²SCAN": 1.11, "HSE06": 0.97, "DD-PBE0": 0.64, "HISS": 0.59, "HSE06, relaxed": 0.94}, {"member": "cell 2, site 76 (InGa2)", "r²SCAN": 1.08, "HSE06": 1.03, "DD-PBE0": 0.7, "HISS": 0.7, "HSE06, relaxed": 0.98}, {"member": "cell 3, site 142 (InGa2)", "r²SCAN": 0.98, "HSE06": 0.93, "DD-PBE0": 0.61, "HISS": 0.68, "HSE06, relaxed": 0.89}, {"member": "cell 4, site 170 (In3)", "r²SCAN": 1.22, "HSE06": 1.09, "DD-PBE0": 0.76, "HISS": 0.71, "HSE06, relaxed": 1.06}, {"member": "cell 5, site 89 (In4)", "r²SCAN": 0.78, "HSE06": 0.64, "DD-PBE0": 0.31, "HISS": 0.21, "HSE06, relaxed": 0.64}, {"member": "cell 6, site 172 (In3Ga)", "r²SCAN": 1.3, "HSE06": 1.16, "DD-PBE0": 0.84, "HISS": 0.8, "HSE06, relaxed": 1.12}, {"member": "cell 7, site 149 (In2Ga2)", "r²SCAN": 1.16, "HSE06": 1.03, "DD-PBE0": 0.7, "HISS": 0.56, "HSE06, relaxed": 1.01}, {"member": "cell 8, site 91 (In3Ga)", "r²SCAN": 1.14, "HSE06": 1.02, "DD-PBE0": 0.69, "HISS": 0.6, "HSE06, relaxed": 0.94}], "agreement": {"margin": 0.05, "all methods": {"on_each_member's_sign": {"agree": 8, "disagree": 0}, "on_each_pair's_order": {"agree": 15, "disagree": 5, "too_close_to_tell": 8}}, "HSE06 against r²SCAN": {"on_each_member's_sign": {"agree": 8, "disagree": 0}, "on_each_pair's_order": {"agree": 21, "disagree": 0, "too_close_to_tell": 7}, "mean_difference": -0.112, "mean_absolute_difference_as_percent_of_the_mean_size": 10.3, "mean_absolute_difference_in_changes_between_members_as_percent_of_their_mean_size": 22.3}, "DD-PBE0 against r²SCAN": {"on_each_member's_sign": {"agree": 8, "disagree": 0}, "on_each_pair's_order": {"agree": 21, "disagree": 0, "too_close_to_tell": 7}, "mean_difference": -0.44, "mean_absolute_difference_as_percent_of_the_mean_size": 40.1, "mean_absolute_difference_in_changes_between_members_as_percent_of_their_mean_size": 23.1}, "HISS against r²SCAN": {"on_each_member's_sign": {"agree": 8, "disagree": 0}, "on_each_pair's_order": {"agree": 16, "disagree": 5, "too_close_to_tell": 7}, "mean_difference": -0.49, "mean_absolute_difference_as_percent_of_the_mean_size": 44.7, "mean_absolute_difference_in_changes_between_members_as_percent_of_their_mean_size": 62.2}, "HSE06, relaxed against r²SCAN": {"on_each_member's_sign": {"agree": 8, "disagree": 0}, "on_each_pair's_order": {"agree": 19, "disagree": 0, "too_close_to_tell": 9}, "mean_difference": -0.149, "mean_absolute_difference_as_percent_of_the_mean_size": 13.6, "mean_absolute_difference_in_changes_between_members_as_percent_of_their_mean_size": 24.9}}}, {"quantity": "the level (+2/0) from the conduction edge once each charge has made the most downhill of its lowest few hops, if any, in eV", "methods_and_checks": ["Plane-wave PAW DFT, in periodic amorphous cells of about 72 metal atoms that a learned potential quenched and r²SCAN relaxed. r²SCAN found the structures, and the hybrids are single points there. DD-PBE0 has 1/ε∞ of exact exchange, and HISS is a double range-separated hybrid. \"HSE06, relaxed\" is no single point, but has each structure converged again in HSE06. At each charge DFT relaxed starting structures about the site, and for a full shell that stayed there a learned potential proposed more. The lowest form at the site was taken, which needn't be the lowest in the cell. Where hops were searched, it then settled, step by step, into any lower minimum that it reaches with its electrons kept, either over less than 0.2 eV or, if that minimum is no hop away, by a way no higher than its lowest hop. Values are for the settled form unless they say otherwise. At charge 0 only forms with both H on metals were searched, and others may lie lower. At +2, which was searched less widely, the pair is H₂, or one H on metal with a hydroxyl near it. A formation energy has the Fermi level at the conduction edge, counts O from ½O₂ and H from ½H₂ at rest, and has Kumagai and Oba's correction for a charge's images. A level (q/q′) is the Fermi level at which those charges tie. Levels are counted from the same method's conduction edge in the perfect cell, with its atoms at rest, so a negative one is in the gap and a positive one in the band. A site that has no such form, as one that traps nothing, has no value. From each method's conduction edge, 29 levels lay on average 0.57 eV higher in r²SCAN than in the RPA with G₀W₀'s edge, and 0.40 higher in HSE06 (19 and 14% of G₀W₀'s gap). DD-PBE0's and HISS's differed from the RPA's by 2 and 5% of it (root mean squares), though their gaps are 17% wider. In a larger sample r²SCAN's offset from the RPA was about 60% greater in Ga₂O₃ than in In-rich films, and HSE06's 35% (from seven and eight levels), so both probably understate a fall in levels with Ga. Shallow forms may ionise in a larger cell, and are commonest in films with little Ga. We found no measured thermodynamic level or formation energy of this defect in an amorphous film, so those and their trends with composition are unchecked. HSE06's gap of amorphous InGaZnO₄ is 21% under measured ones, and DD-PBE0's and HISS's are 8 to 9% over."], "members": [{"member": "cell 1, site 102 (In2Ga2)", "r²SCAN": 1.11, "HSE06": 0.97, "DD-PBE0": 0.64, "HISS": 0.59, "HSE06, relaxed": 0.94}, {"member": "cell 2, site 76 (InGa2)", "r²SCAN": 0.97, "HSE06": 0.87, "DD-PBE0": 0.55, "HISS": 0.6}, {"member": "cell 3, site 142 (InGa2)", "r²SCAN": 0.91, "HSE06": 0.86, "DD-PBE0": 0.54, "HISS": 0.72, "HSE06, relaxed": 0.83}, {"member": "cell 4, site 170 (In3)", "r²SCAN": 1.22, "HSE06": 1.09, "DD-PBE0": 0.76, "HISS": 0.71, "HSE06, relaxed": 1.06}, {"member": "cell 5, site 89 (In4)", "r²SCAN": 0.78, "HSE06": 0.64, "DD-PBE0": 0.31, "HISS": 0.21, "HSE06, relaxed": 0.64}, {"member": "cell 6, site 172 (In3Ga)", "r²SCAN": 1.04, "HSE06": 0.85, "DD-PBE0": 0.53, "HISS": 0.52, "HSE06, relaxed": 0.81}, {"member": "cell 7, site 149 (In2Ga2)", "r²SCAN": 0.94, "HSE06": 0.81, "DD-PBE0": 0.49, "HISS": 0.47, "HSE06, relaxed": 0.77}, {"member": "cell 8, site 91 (In3Ga)", "r²SCAN": 0.95, "HSE06": 0.79, "DD-PBE0": 0.47, "HISS": 0.44, "HSE06, relaxed": 0.76}], "agreement": {"margin": 0.05, "all methods": {"on_each_member's_sign": {"agree": 8, "disagree": 0}, "on_each_pair's_order": {"agree": 15, "disagree": 4, "too_close_to_tell": 9}}, "HSE06 against r²SCAN": {"on_each_member's_sign": {"agree": 8, "disagree": 0}, "on_each_pair's_order": {"agree": 19, "disagree": 0, "too_close_to_tell": 9}, "mean_difference": -0.13, "mean_absolute_difference_as_percent_of_the_mean_size": 13.1, "mean_absolute_difference_in_changes_between_members_as_percent_of_their_mean_size": 30.0}, "DD-PBE0 against r²SCAN": {"on_each_member's_sign": {"agree": 8, "disagree": 0}, "on_each_pair's_order": {"agree": 19, "disagree": 0, "too_close_to_tell": 9}, "mean_difference": -0.454, "mean_absolute_difference_as_percent_of_the_mean_size": 45.8, "mean_absolute_difference_in_changes_between_members_as_percent_of_their_mean_size": 30.7}, "HISS against r²SCAN": {"on_each_member's_sign": {"agree": 8, "disagree": 0}, "on_each_pair's_order": {"agree": 16, "disagree": 4, "too_close_to_tell": 8}, "mean_difference": -0.458, "mean_absolute_difference_as_percent_of_the_mean_size": 46.2, "mean_absolute_difference_in_changes_between_members_as_percent_of_their_mean_size": 80.9}, "HSE06, relaxed against r²SCAN": {"on_each_member's_sign": {"agree": 7, "disagree": 0}, "on_each_pair's_order": {"agree": 15, "disagree": 0, "too_close_to_tell": 6}, "mean_difference": -0.163, "mean_absolute_difference_as_percent_of_the_mean_size": 16.4, "mean_absolute_difference_in_changes_between_members_as_percent_of_their_mean_size": 30.8}}}, {"quantity": "the formation energy at charge +2, in eV", "methods_and_checks": ["Plane-wave PAW DFT, in periodic amorphous cells of about 72 metal atoms that a learned potential quenched and r²SCAN relaxed. r²SCAN found the structures, and the hybrids are single points there. DD-PBE0 has 1/ε∞ of exact exchange, and HISS is a double range-separated hybrid. \"HSE06, relaxed\" is no single point, but has each structure converged again in HSE06. At each charge DFT relaxed starting structures about the site, and for a full shell that stayed there a learned potential proposed more. The lowest form at the site was taken, which needn't be the lowest in the cell. Where hops were searched, it then settled, step by step, into any lower minimum that it reaches with its electrons kept, either over less than 0.2 eV or, if that minimum is no hop away, by a way no higher than its lowest hop. Values are for the settled form unless they say otherwise. At charge 0 only forms with both H on metals were searched, and others may lie lower. At +2, which was searched less widely, the pair is H₂, or one H on metal with a hydroxyl near it. A formation energy has the Fermi level at the conduction edge, counts O from ½O₂ and H from ½H₂ at rest, and has Kumagai and Oba's correction for a charge's images. A level (q/q′) is the Fermi level at which those charges tie. Levels are counted from the same method's conduction edge in the perfect cell, with its atoms at rest, so a negative one is in the gap and a positive one in the band. A site that has no such form, as one that traps nothing, has no value. From each method's conduction edge, 29 levels lay on average 0.57 eV higher in r²SCAN than in the RPA with G₀W₀'s edge, and 0.40 higher in HSE06 (19 and 14% of G₀W₀'s gap). DD-PBE0's and HISS's differed from the RPA's by 2 and 5% of it (root mean squares), though their gaps are 17% wider. In a larger sample r²SCAN's offset from the RPA was about 60% greater in Ga₂O₃ than in In-rich films, and HSE06's 35% (from seven and eight levels), so both probably understate a fall in levels with Ga. Shallow forms may ionise in a larger cell, and are commonest in films with little Ga. We found no measured thermodynamic level or formation energy of this defect in an amorphous film, so those and their trends with composition are unchecked. HSE06's gap of amorphous InGaZnO₄ is 21% under measured ones, and DD-PBE0's and HISS's are 8 to 9% over."], "members": [{"member": "cell 1, site 102 (In2Ga2)", "r²SCAN": 2.27, "HSE06": 2.44, "DD-PBE0": 3.08, "HISS": 3.45, "HSE06, relaxed": 2.5}, {"member": "cell 2, site 76 (InGa2)", "r²SCAN": 1.62, "HSE06": 1.65, "DD-PBE0": 2.3, "HISS": 2.49, "HSE06, relaxed": 1.79}, {"member": "cell 3, site 142 (InGa2)", "r²SCAN": 2.39, "HSE06": 2.35, "DD-PBE0": 2.98, "HISS": 3.0, "HSE06, relaxed": 2.42}, {"member": "cell 4, site 170 (In3)", "r²SCAN": 1.53, "HSE06": 1.65, "DD-PBE0": 2.3, "HISS": 2.68, "HSE06, relaxed": 1.68}, {"member": "cell 5, site 89 (In4)", "r²SCAN": 3.03, "HSE06": 3.13, "DD-PBE0": 3.79, "HISS": 4.22, "HSE06, relaxed": 3.14}, {"member": "cell 6, site 172 (In3Ga)", "r²SCAN": 1.81, "HSE06": 1.9, "DD-PBE0": 2.55, "HISS": 2.87, "HSE06, relaxed": 1.96}, {"member": "cell 7, site 149 (In2Ga2)", "r²SCAN": 1.73, "HSE06": 1.85, "DD-PBE0": 2.5, "HISS": 2.88, "HSE06, relaxed": 1.88}, {"member": "cell 8, site 91 (In3Ga)", "r²SCAN": 2.31, "HSE06": 2.33, "DD-PBE0": 2.98, "HISS": 3.29, "HSE06, relaxed": 2.38}], "agreement": {"margin": 0.05, "all methods": {"on_each_member's_sign": {"agree": 8, "disagree": 0}, "on_each_pair's_order": {"agree": 23, "disagree": 3, "too_close_to_tell": 2}}, "HSE06 against r²SCAN": {"on_each_member's_sign": {"agree": 8, "disagree": 0}, "on_each_pair's_order": {"agree": 23, "disagree": 1, "too_close_to_tell": 4}, "mean_difference": 0.0762, "mean_absolute_difference_as_percent_of_the_mean_size": 4.1, "mean_absolute_difference_in_changes_between_members_as_percent_of_their_mean_size": 13.6}, "DD-PBE0 against r²SCAN": {"on_each_member's_sign": {"agree": 8, "disagree": 0}, "on_each_pair's_order": {"agree": 23, "disagree": 1, "too_close_to_tell": 4}, "mean_difference": 0.724, "mean_absolute_difference_as_percent_of_the_mean_size": 34.7, "mean_absolute_difference_in_changes_between_members_as_percent_of_their_mean_size": 14.1}, "HISS against r²SCAN": {"on_each_member's_sign": {"agree": 8, "disagree": 0}, "on_each_pair's_order": {"agree": 23, "disagree": 3, "too_close_to_tell": 2}, "mean_difference": 1.02, "mean_absolute_difference_as_percent_of_the_mean_size": 49.1, "mean_absolute_difference_in_changes_between_members_as_percent_of_their_mean_size": 37.5}, "HSE06, relaxed against r²SCAN": {"on_each_member's_sign": {"agree": 8, "disagree": 0}, "on_each_pair's_order": {"agree": 25, "disagree": 1, "too_close_to_tell": 2}, "mean_difference": 0.132, "mean_absolute_difference_as_percent_of_the_mean_size": 6.4, "mean_absolute_difference_in_changes_between_members_as_percent_of_their_mean_size": 12.2}}}, {"quantity": "the formation energy at charge 0, in eV", "methods_and_checks": ["Plane-wave PAW DFT, in periodic amorphous cells of about 72 metal atoms that a learned potential quenched and r²SCAN relaxed. r²SCAN found the structures, and the hybrids are single points there. DD-PBE0 has 1/ε∞ of exact exchange, and HISS is a double range-separated hybrid. \"HSE06, relaxed\" is no single point, but has each structure converged again in HSE06. At each charge DFT relaxed starting structures about the site, and for a full shell that stayed there a learned potential proposed more. The lowest form at the site was taken, which needn't be the lowest in the cell. Where hops were searched, it then settled, step by step, into any lower minimum that it reaches with its electrons kept, either over less than 0.2 eV or, if that minimum is no hop away, by a way no higher than its lowest hop. Values are for the settled form unless they say otherwise. At charge 0 only forms with both H on metals were searched, and others may lie lower. At +2, which was searched less widely, the pair is H₂, or one H on metal with a hydroxyl near it. A formation energy has the Fermi level at the conduction edge, counts O from ½O₂ and H from ½H₂ at rest, and has Kumagai and Oba's correction for a charge's images. A level (q/q′) is the Fermi level at which those charges tie. Levels are counted from the same method's conduction edge in the perfect cell, with its atoms at rest, so a negative one is in the gap and a positive one in the band. A site that has no such form, as one that traps nothing, has no value. From each method's conduction edge, 29 levels lay on average 0.57 eV higher in r²SCAN than in the RPA with G₀W₀'s edge, and 0.40 higher in HSE06 (19 and 14% of G₀W₀'s gap). DD-PBE0's and HISS's differed from the RPA's by 2 and 5% of it (root mean squares), though their gaps are 17% wider. In a larger sample r²SCAN's offset from the RPA was about 60% greater in Ga₂O₃ than in In-rich films, and HSE06's 35% (from seven and eight levels), so both probably understate a fall in levels with Ga. Shallow forms may ionise in a larger cell, and are commonest in films with little Ga. We found no measured thermodynamic level or formation energy of this defect in an amorphous film, so those and their trends with composition are unchecked. HSE06's gap of amorphous InGaZnO₄ is 21% under measured ones, and DD-PBE0's and HISS's are 8 to 9% over."], "members": [{"member": "cell 1, site 102 (In2Ga2)", "r²SCAN": 4.48, "HSE06": 4.37, "DD-PBE0": 4.37, "HISS": 4.62, "HSE06, relaxed": 4.38}, {"member": "cell 2, site 76 (InGa2)", "r²SCAN": 3.79, "HSE06": 3.71, "DD-PBE0": 3.71, "HISS": 3.89, "HSE06, relaxed": 3.75}, {"member": "cell 3, site 142 (InGa2)", "r²SCAN": 4.34, "HSE06": 4.21, "DD-PBE0": 4.2, "HISS": 4.36, "HSE06, relaxed": 4.21}, {"member": "cell 4, site 170 (In3)", "r²SCAN": 3.97, "HSE06": 3.82, "DD-PBE0": 3.83, "HISS": 4.1, "HSE06, relaxed": 3.8}, {"member": "cell 5, site 89 (In4)", "r²SCAN": 4.6, "HSE06": 4.41, "DD-PBE0": 4.42, "HISS": 4.65, "HSE06, relaxed": 4.42}, {"member": "cell 6, site 172 (In3Ga)", "r²SCAN": 4.41, "HSE06": 4.22, "DD-PBE0": 4.23, "HISS": 4.47, "HSE06, relaxed": 4.21}, {"member": "cell 7, site 149 (In2Ga2)", "r²SCAN": 4.04, "HSE06": 3.9, "DD-PBE0": 3.89, "HISS": 4.0, "HSE06, relaxed": 3.9}, {"member": "cell 8, site 91 (In3Ga)", "r²SCAN": 4.59, "HSE06": 4.36, "DD-PBE0": 4.36, "HISS": 4.48, "HSE06, relaxed": 4.27}], "agreement": {"margin": 0.05, "all methods": {"on_each_member's_sign": {"agree": 8, "disagree": 0}, "on_each_pair's_order": {"agree": 21, "disagree": 2, "too_close_to_tell": 5}}, "HSE06 against r²SCAN": {"on_each_member's_sign": {"agree": 8, "disagree": 0}, "on_each_pair's_order": {"agree": 24, "disagree": 0, "too_close_to_tell": 4}, "mean_difference": -0.153, "mean_absolute_difference_as_percent_of_the_mean_size": 3.6, "mean_absolute_difference_in_changes_between_members_as_percent_of_their_mean_size": 16.1}, "DD-PBE0 against r²SCAN": {"on_each_member's_sign": {"agree": 8, "disagree": 0}, "on_each_pair's_order": {"agree": 24, "disagree": 0, "too_close_to_tell": 4}, "mean_difference": -0.151, "mean_absolute_difference_as_percent_of_the_mean_size": 3.5, "mean_absolute_difference_in_changes_between_members_as_percent_of_their_mean_size": 15.1}, "HISS against r²SCAN": {"on_each_member's_sign": {"agree": 8, "disagree": 0}, "on_each_pair's_order": {"agree": 23, "disagree": 2, "too_close_to_tell": 3}, "mean_difference": 0.0438, "mean_absolute_difference_as_percent_of_the_mean_size": 1.9, "mean_absolute_difference_in_changes_between_members_as_percent_of_their_mean_size": 28.1}, "HSE06, relaxed against r²SCAN": {"on_each_member's_sign": {"agree": 8, "disagree": 0}, "on_each_pair's_order": {"agree": 23, "disagree": 1, "too_close_to_tell": 4}, "mean_difference": -0.16, "mean_absolute_difference_as_percent_of_the_mean_size": 3.7, "mean_absolute_difference_in_changes_between_members_as_percent_of_their_mean_size": 26.0}}}, {"quantity": "the energy of filling the same site's vacancy from H₂, from charge 0 to 0, for each H and with electrons at the conduction edge, in eV", "methods_and_checks": ["Plane-wave PAW DFT, in periodic amorphous cells of about 72 metal atoms that a learned potential quenched and r²SCAN relaxed. r²SCAN found the structures, and the hybrids are single points there. DD-PBE0 has 1/ε∞ of exact exchange, and HISS is a double range-separated hybrid. \"HSE06, relaxed\" is no single point, but has each structure converged again in HSE06. At each charge DFT relaxed starting structures about the site, and for a full shell that stayed there a learned potential proposed more. The lowest form at the site was taken, which needn't be the lowest in the cell. Where hops were searched, it then settled, step by step, into any lower minimum that it reaches with its electrons kept, either over less than 0.2 eV or, if that minimum is no hop away, by a way no higher than its lowest hop. Values are for the settled form unless they say otherwise. At charge 0 only forms with both H on metals were searched, and others may lie lower. At +2, which was searched less widely, the pair is H₂, or one H on metal with a hydroxyl near it. A formation energy has the Fermi level at the conduction edge, counts O from ½O₂ and H from ½H₂ at rest, and has Kumagai and Oba's correction for a charge's images. A level (q/q′) is the Fermi level at which those charges tie. Levels are counted from the same method's conduction edge in the perfect cell, with its atoms at rest, so a negative one is in the gap and a positive one in the band. A site that has no such form, as one that traps nothing, has no value. From each method's conduction edge, 29 levels lay on average 0.57 eV higher in r²SCAN than in the RPA with G₀W₀'s edge, and 0.40 higher in HSE06 (19 and 14% of G₀W₀'s gap). DD-PBE0's and HISS's differed from the RPA's by 2 and 5% of it (root mean squares), though their gaps are 17% wider. In a larger sample r²SCAN's offset from the RPA was about 60% greater in Ga₂O₃ than in In-rich films, and HSE06's 35% (from seven and eight levels), so both probably understate a fall in levels with Ga. Shallow forms may ionise in a larger cell, and are commonest in films with little Ga. We found no measured thermodynamic level or formation energy of this defect in an amorphous film, so those and their trends with composition are unchecked. HSE06's gap of amorphous InGaZnO₄ is 21% under measured ones, and DD-PBE0's and HISS's are 8 to 9% over."], "members": [{"member": "cell 1, site 102 (In2Ga2)", "note": "The bare vacancy is shallow in r²SCAN.", "r²SCAN": 0.17, "HSE06": 0.2, "DD-PBE0": 0.19, "HISS": 0.09, "HSE06, relaxed": 0.21}, {"member": "cell 2, site 76 (InGa2)", "r²SCAN": 0.16, "HSE06": 0.21, "DD-PBE0": 0.2, "HISS": 0.07, "HSE06, relaxed": 0.27}, {"member": "cell 3, site 142 (InGa2)", "r²SCAN": 0.13, "HSE06": 0.11, "DD-PBE0": 0.09, "HISS": -0.07, "HSE06, relaxed": 0.11}, {"member": "cell 4, site 170 (In3)", "note": "The bare vacancy is shallow in r²SCAN.", "r²SCAN": 0.29, "HSE06": 0.31, "DD-PBE0": 0.29, "HISS": 0.18}, {"member": "cell 5, site 89 (In4)", "r²SCAN": 0.18, "HSE06": 0.21, "DD-PBE0": 0.2, "HISS": 0.07, "HSE06, relaxed": 0.21}, {"member": "cell 7, site 149 (In2Ga2)", "note": "The bare vacancy is shallow in r²SCAN.", "r²SCAN": 0.13, "HSE06": 0.07, "DD-PBE0": 0.02, "HISS": -0.26}], "agreement": {"margin": 0.05, "all methods": {"on_each_member's_sign": {"agree": 4, "disagree": 2}, "on_each_pair's_order": {"agree": 5, "disagree": 0, "too_close_to_tell": 10}}, "HSE06 against r²SCAN": {"on_each_member's_sign": {"agree": 6, "disagree": 0}, "on_each_pair's_order": {"agree": 5, "disagree": 0, "too_close_to_tell": 10}, "mean_difference": 0.00833, "mean_absolute_difference_as_percent_of_the_mean_size": 19.8, "mean_absolute_difference_in_changes_between_members_as_percent_of_their_mean_size": 74.0}, "DD-PBE0 against r²SCAN": {"on_each_member's_sign": {"agree": 5, "disagree": 0, "too_close_to_tell": 1}, "on_each_pair's_order": {"agree": 5, "disagree": 0, "too_close_to_tell": 10}, "mean_difference": -0.0117, "mean_absolute_difference_as_percent_of_the_mean_size": 21.7, "mean_absolute_difference_in_changes_between_members_as_percent_of_their_mean_size": 99.0}, "HISS against r²SCAN": {"on_each_member's_sign": {"agree": 4, "disagree": 2}, "on_each_pair's_order": {"agree": 5, "disagree": 0, "too_close_to_tell": 10}, "mean_difference": -0.163, "mean_absolute_difference_as_percent_of_the_mean_size": 92.5, "mean_absolute_difference_in_changes_between_members_as_percent_of_their_mean_size": 195.8}, "HSE06, relaxed against r²SCAN": {"on_each_member's_sign": {"agree": 4, "disagree": 0}, "on_each_pair's_order": {"agree": 0, "disagree": 0, "too_close_to_tell": 6}, "mean_difference": 0.04, "mean_absolute_difference_as_percent_of_the_mean_size": 31.2, "mean_absolute_difference_in_changes_between_members_as_percent_of_their_mean_size": null}}}, {"quantity": "the energy of filling the same site's vacancy from H₂, from charge +2 to 0, for each H and with electrons at the conduction edge, in eV", "methods_and_checks": ["Plane-wave PAW DFT, in periodic amorphous cells of about 72 metal atoms that a learned potential quenched and r²SCAN relaxed. r²SCAN found the structures, and the hybrids are single points there. DD-PBE0 has 1/ε∞ of exact exchange, and HISS is a double range-separated hybrid. \"HSE06, relaxed\" is no single point, but has each structure converged again in HSE06. At each charge DFT relaxed starting structures about the site, and for a full shell that stayed there a learned potential proposed more. The lowest form at the site was taken, which needn't be the lowest in the cell. Where hops were searched, it then settled, step by step, into any lower minimum that it reaches with its electrons kept, either over less than 0.2 eV or, if that minimum is no hop away, by a way no higher than its lowest hop. Values are for the settled form unless they say otherwise. At charge 0 only forms with both H on metals were searched, and others may lie lower. At +2, which was searched less widely, the pair is H₂, or one H on metal with a hydroxyl near it. A formation energy has the Fermi level at the conduction edge, counts O from ½O₂ and H from ½H₂ at rest, and has Kumagai and Oba's correction for a charge's images. A level (q/q′) is the Fermi level at which those charges tie. Levels are counted from the same method's conduction edge in the perfect cell, with its atoms at rest, so a negative one is in the gap and a positive one in the band. A site that has no such form, as one that traps nothing, has no value. From each method's conduction edge, 29 levels lay on average 0.57 eV higher in r²SCAN than in the RPA with G₀W₀'s edge, and 0.40 higher in HSE06 (19 and 14% of G₀W₀'s gap). DD-PBE0's and HISS's differed from the RPA's by 2 and 5% of it (root mean squares), though their gaps are 17% wider. In a larger sample r²SCAN's offset from the RPA was about 60% greater in Ga₂O₃ than in In-rich films, and HSE06's 35% (from seven and eight levels), so both probably understate a fall in levels with Ga. Shallow forms may ionise in a larger cell, and are commonest in films with little Ga. We found no measured thermodynamic level or formation energy of this defect in an amorphous film, so those and their trends with composition are unchecked. HSE06's gap of amorphous InGaZnO₄ is 21% under measured ones, and DD-PBE0's and HISS's are 8 to 9% over."], "members": [{"member": "cell 1, site 102 (In2Ga2)", "r²SCAN": 1.11, "HSE06": 1.02, "DD-PBE0": 0.69, "HISS": 0.58, "HSE06, relaxed": 1.0}, {"member": "cell 2, site 76 (InGa2)", "r²SCAN": 0.5, "HSE06": 0.42, "DD-PBE0": 0.09, "HISS": -0.04, "HSE06, relaxed": 0.37}, {"member": "cell 3, site 142 (InGa2)", "r²SCAN": 0.34, "HSE06": 0.22, "DD-PBE0": -0.11, "HISS": -0.24, "HSE06, relaxed": 0.2}, {"member": "cell 4, site 170 (In3)", "r²SCAN": 0.73, "HSE06": 0.64, "DD-PBE0": 0.31, "HISS": 0.22, "HSE06, relaxed": 0.63}, {"member": "cell 5, site 89 (In4)", "r²SCAN": 0.35, "HSE06": 0.23, "DD-PBE0": -0.1, "HISS": -0.24}, {"member": "cell 6, site 172 (In3Ga)", "r²SCAN": 1.26, "HSE06": 1.24, "DD-PBE0": 0.92, "HISS": 1.01, "HSE06, relaxed": 1.21}, {"member": "cell 7, site 149 (In2Ga2)", "r²SCAN": 0.75, "HSE06": 0.57, "DD-PBE0": 0.23, "HISS": -0.04, "HSE06, relaxed": 0.55}], "agreement": {"margin": 0.05, "all methods": {"on_each_member's_sign": {"agree": 3, "disagree": 2, "too_close_to_tell": 2}, "on_each_pair's_order": {"agree": 18, "disagree": 0, "too_close_to_tell": 3}}, "HSE06 against r²SCAN": {"on_each_member's_sign": {"agree": 7, "disagree": 0}, "on_each_pair's_order": {"agree": 19, "disagree": 0, "too_close_to_tell": 2}, "mean_difference": -0.1, "mean_absolute_difference_as_percent_of_the_mean_size": 13.9, "mean_absolute_difference_in_changes_between_members_as_percent_of_their_mean_size": 13.0}, "DD-PBE0 against r²SCAN": {"on_each_member's_sign": {"agree": 5, "disagree": 2}, "on_each_pair's_order": {"agree": 19, "disagree": 0, "too_close_to_tell": 2}, "mean_difference": -0.43, "mean_absolute_difference_as_percent_of_the_mean_size": 59.7, "mean_absolute_difference_in_changes_between_members_as_percent_of_their_mean_size": 14.3}, "HISS against r²SCAN": {"on_each_member's_sign": {"agree": 3, "disagree": 2, "too_close_to_tell": 2}, "on_each_pair's_order": {"agree": 18, "disagree": 0, "too_close_to_tell": 3}, "mean_difference": -0.541, "mean_absolute_difference_as_percent_of_the_mean_size": 75.2, "mean_absolute_difference_in_changes_between_members_as_percent_of_their_mean_size": 40.4}, "HSE06, relaxed against r²SCAN": {"on_each_member's_sign": {"agree": 6, "disagree": 0}, "on_each_pair's_order": {"agree": 14, "disagree": 0, "too_close_to_tell": 1}, "mean_difference": -0.122, "mean_absolute_difference_as_percent_of_the_mean_size": 15.6, "mean_absolute_difference_in_changes_between_members_as_percent_of_their_mean_size": 13.8}}}, {"quantity": "the barrier of the lowest hop found at charge 0 (H moves among the metals), in eV", "methods_and_checks": ["Plane-wave PAW DFT, in periodic amorphous cells of about 72 metal atoms that a learned potential quenched and r²SCAN relaxed. r²SCAN found the structures, and the hybrids are single points there. DD-PBE0 has 1/ε∞ of exact exchange, and HISS is a double range-separated hybrid. \"HSE06, relaxed\" is no single point, but has each structure converged again in HSE06. At each charge DFT relaxed starting structures about the site, and for a full shell that stayed there a learned potential proposed more. The lowest form at the site was taken, which needn't be the lowest in the cell. Where hops were searched, it then settled, step by step, into any lower minimum that it reaches with its electrons kept, either over less than 0.2 eV or, if that minimum is no hop away, by a way no higher than its lowest hop. Values are for the settled form unless they say otherwise. At charge 0 only forms with both H on metals were searched, and others may lie lower. At +2, which was searched less widely, the pair is H₂, or one H on metal with a hydroxyl near it. A hop moves an O or H by over 1.5 Å to another site, or changes what an H is bonded to. It keeps any trapped electrons at every minimum and saddle on its way, and in r²SCAN has a barrier back of at least 0.15 eV. Its barrier is r²SCAN's highest saddle over the start, with no zero-point energy or correction for images. Where it has several, those within 0.1 eV of that one were tested too, and some lower ones, as where its prefactor is large. Its rate adds the waiting time over any of them that lengthens the wait by a quarter or more in some method. An untested one may still be the slowest. A rate is along that one way, and counts no time in any minimum but the start. A hop's end may fall further. A single hop may be undone, so these aren't the activation energies of diffusion. A hop is a site's lowest of its sort in r²SCAN, even where the defect would sooner ionise. A site has no value where none of that sort was converged, and may have none where its search suggests a lower one, so those that have one needn't be typical. Nor has it one in a method in which the hop is shallow, with a filled level at its start or a counted saddle over the conduction edge or within 0.3 eV of it. Against the RPA at the same structures, 36 barriers of defects with H were on average 12% lower in r²SCAN, and 7 to 8% in HSE06 and DD-PBE0, while HISS's scattered by 12%. For 24 of bare vacancies, the root mean square difference was 5% in HSE06 and DD-PBE0, 10% in r²SCAN and 14% in HISS. Converged again in cells eight times as large, in r²SCAN at the lower cutoff, 61 barriers moved by 0.10 eV (root mean square; 12% of their mean), and most where the defect rearranges the film widely. Nine more had saddles whose filled level lay over r²SCAN's conduction edge or within 0.3 eV of it, and at least four of those ionised. Even with their electrons kept at the defect, the nine fell by 25% on average (17% in HSE06 at those structures), and two by over 75%. We found no measured barrier or rate that is known to be this defect's, so these values are unchecked. Models of films' anneals and transistors' drift that were built on like calculations have missed their tests against measurements."], "members": [{"member": "cell 1, site 102 (In2Ga2)", "r²SCAN": 0.79, "HSE06": 0.84, "DD-PBE0": 0.84, "HISS": 0.93, "HSE06, relaxed": 0.84}, {"member": "cell 2, site 76 (InGa2)", "r²SCAN": 0.72, "HSE06": 0.82, "DD-PBE0": 0.84, "HISS": 1.06, "HSE06, relaxed": 0.74}, {"member": "cell 3, site 142 (InGa2)", "r²SCAN": 1.1, "HSE06": 1.1, "DD-PBE0": 1.11, "HISS": 1.25, "HSE06, relaxed": 1.1}, {"member": "cell 4, site 170 (In3)", "r²SCAN": 0.75, "HSE06": 0.75, "DD-PBE0": 0.75, "HISS": 0.74, "HSE06, relaxed": 0.78}, {"member": "cell 5, site 89 (In4)", "r²SCAN": 0.41, "HSE06": 0.4, "DD-PBE0": 0.41, "HISS": 0.43, "HSE06, relaxed": 0.4}, {"member": "cell 6, site 172 (In3Ga)", "r²SCAN": 0.41, "HSE06": 0.46, "DD-PBE0": 0.46, "HISS": 0.55, "HSE06, relaxed": 0.46}, {"member": "cell 7, site 149 (In2Ga2)", "note": "In r²SCAN it would probably ionise first.", "r²SCAN": 1.15, "HSE06": 1.1, "DD-PBE0": 1.12, "HISS": 1.23, "HSE06, relaxed": 1.11}], "agreement": {"margin": 0.05, "all methods": {"on_each_member's_sign": {"agree": 7, "disagree": 0}, "on_each_pair's_order": {"agree": 16, "disagree": 1, "too_close_to_tell": 4}}, "HSE06 against r²SCAN": {"on_each_member's_sign": {"agree": 7, "disagree": 0}, "on_each_pair's_order": {"agree": 16, "disagree": 0, "too_close_to_tell": 5}, "mean_difference": 0.02, "mean_absolute_difference_as_percent_of_the_mean_size": 4.9, "mean_absolute_difference_in_changes_between_members_as_percent_of_their_mean_size": 16.9}, "DD-PBE0 against r²SCAN": {"on_each_member's_sign": {"agree": 7, "disagree": 0}, "on_each_pair's_order": {"agree": 16, "disagree": 0, "too_close_to_tell": 5}, "mean_difference": 0.0286, "mean_absolute_difference_as_percent_of_the_mean_size": 4.9, "mean_absolute_difference_in_changes_between_members_as_percent_of_their_mean_size": 16.3}, "HISS against r²SCAN": {"on_each_member's_sign": {"agree": 7, "disagree": 0}, "on_each_pair's_order": {"agree": 16, "disagree": 1, "too_close_to_tell": 4}, "mean_difference": 0.123, "mean_absolute_difference_as_percent_of_the_mean_size": 16.5, "mean_absolute_difference_in_changes_between_members_as_percent_of_their_mean_size": 37.3}, "HSE06, relaxed against r²SCAN": {"on_each_member's_sign": {"agree": 7, "disagree": 0}, "on_each_pair's_order": {"agree": 17, "disagree": 0, "too_close_to_tell": 4}, "mean_difference": 0.0143, "mean_absolute_difference_as_percent_of_the_mean_size": 3.8, "mean_absolute_difference_in_changes_between_members_as_percent_of_their_mean_size": 11.4}}}, {"quantity": "the barrier of the lowest hop found at charge 0 (from two H on metals to H₂), in eV", "methods_and_checks": ["Plane-wave PAW DFT, in periodic amorphous cells of about 72 metal atoms that a learned potential quenched and r²SCAN relaxed. r²SCAN found the structures, and the hybrids are single points there. DD-PBE0 has 1/ε∞ of exact exchange, and HISS is a double range-separated hybrid. \"HSE06, relaxed\" is no single point, but has each structure converged again in HSE06. At each charge DFT relaxed starting structures about the site, and for a full shell that stayed there a learned potential proposed more. The lowest form at the site was taken, which needn't be the lowest in the cell. Where hops were searched, it then settled, step by step, into any lower minimum that it reaches with its electrons kept, either over less than 0.2 eV or, if that minimum is no hop away, by a way no higher than its lowest hop. Values are for the settled form unless they say otherwise. At charge 0 only forms with both H on metals were searched, and others may lie lower. At +2, which was searched less widely, the pair is H₂, or one H on metal with a hydroxyl near it. A hop moves an O or H by over 1.5 Å to another site, or changes what an H is bonded to. It keeps any trapped electrons at every minimum and saddle on its way, and in r²SCAN has a barrier back of at least 0.15 eV. Its barrier is r²SCAN's highest saddle over the start, with no zero-point energy or correction for images. Where it has several, those within 0.1 eV of that one were tested too, and some lower ones, as where its prefactor is large. Its rate adds the waiting time over any of them that lengthens the wait by a quarter or more in some method. An untested one may still be the slowest. A rate is along that one way, and counts no time in any minimum but the start. A hop's end may fall further. A single hop may be undone, so these aren't the activation energies of diffusion. A hop is a site's lowest of its sort in r²SCAN, even where the defect would sooner ionise. A site has no value where none of that sort was converged, and may have none where its search suggests a lower one, so those that have one needn't be typical. Nor has it one in a method in which the hop is shallow, with a filled level at its start or a counted saddle over the conduction edge or within 0.3 eV of it. Against the RPA at the same structures, 36 barriers of defects with H were on average 12% lower in r²SCAN, and 7 to 8% in HSE06 and DD-PBE0, while HISS's scattered by 12%. For 24 of bare vacancies, the root mean square difference was 5% in HSE06 and DD-PBE0, 10% in r²SCAN and 14% in HISS. Converged again in cells eight times as large, in r²SCAN at the lower cutoff, 61 barriers moved by 0.10 eV (root mean square; 12% of their mean), and most where the defect rearranges the film widely. Nine more had saddles whose filled level lay over r²SCAN's conduction edge or within 0.3 eV of it, and at least four of those ionised. Even with their electrons kept at the defect, the nine fell by 25% on average (17% in HSE06 at those structures), and two by over 75%. We found no measured barrier or rate that is known to be this defect's, so these values are unchecked. Models of films' anneals and transistors' drift that were built on like calculations have missed their tests against measurements."], "members": [{"member": "cell 1, site 102 (In2Ga2)", "HSE06": 1.32, "DD-PBE0": 1.34, "HISS": 1.5, "HSE06, relaxed": 1.31}, {"member": "cell 2, site 76 (InGa2)", "r²SCAN": 1.06, "HSE06": 1.15, "DD-PBE0": 1.17, "HISS": 1.38, "HSE06, relaxed": 1.16}, {"member": "cell 3, site 142 (InGa2)", "HSE06": 1.14, "DD-PBE0": 1.17, "HISS": 1.44, "HSE06, relaxed": 1.14}, {"member": "cell 5, site 89 (In4)", "HSE06": 1.37, "DD-PBE0": 1.4, "HISS": 1.64, "HSE06, relaxed": 1.35}], "agreement": {"margin": 0.05, "all methods": {"on_each_member's_sign": {"agree": 4, "disagree": 0}, "on_each_pair's_order": {"agree": 4, "disagree": 0, "too_close_to_tell": 2}}, "DD-PBE0 against HSE06": {"on_each_member's_sign": {"agree": 4, "disagree": 0}, "on_each_pair's_order": {"agree": 4, "disagree": 0, "too_close_to_tell": 2}, "mean_difference": 0.025, "mean_absolute_difference_as_percent_of_the_mean_size": 2.0, "mean_absolute_difference_in_changes_between_members_as_percent_of_their_mean_size": 4.7}, "HISS against HSE06": {"on_each_member's_sign": {"agree": 4, "disagree": 0}, "on_each_pair's_order": {"agree": 4, "disagree": 0, "too_close_to_tell": 2}, "mean_difference": 0.245, "mean_absolute_difference_as_percent_of_the_mean_size": 19.7, "mean_absolute_difference_in_changes_between_members_as_percent_of_their_mean_size": 46.5}, "HSE06, relaxed against HSE06": {"on_each_member's_sign": {"agree": 4, "disagree": 0}, "on_each_pair's_order": {"agree": 4, "disagree": 0, "too_close_to_tell": 2}, "mean_difference": -0.005, "mean_absolute_difference_as_percent_of_the_mean_size": 0.8, "mean_absolute_difference_in_changes_between_members_as_percent_of_their_mean_size": 11.6}}}, {"quantity": "the barrier of the lowest hop found at charge 0 (from two H on metals to one H on metal and a hydroxyl), in eV", "methods_and_checks": ["Plane-wave PAW DFT, in periodic amorphous cells of about 72 metal atoms that a learned potential quenched and r²SCAN relaxed. r²SCAN found the structures, and the hybrids are single points there. DD-PBE0 has 1/ε∞ of exact exchange, and HISS is a double range-separated hybrid. \"HSE06, relaxed\" is no single point, but has each structure converged again in HSE06. At each charge DFT relaxed starting structures about the site, and for a full shell that stayed there a learned potential proposed more. The lowest form at the site was taken, which needn't be the lowest in the cell. Where hops were searched, it then settled, step by step, into any lower minimum that it reaches with its electrons kept, either over less than 0.2 eV or, if that minimum is no hop away, by a way no higher than its lowest hop. Values are for the settled form unless they say otherwise. At charge 0 only forms with both H on metals were searched, and others may lie lower. At +2, which was searched less widely, the pair is H₂, or one H on metal with a hydroxyl near it. A hop moves an O or H by over 1.5 Å to another site, or changes what an H is bonded to. It keeps any trapped electrons at every minimum and saddle on its way, and in r²SCAN has a barrier back of at least 0.15 eV. Its barrier is r²SCAN's highest saddle over the start, with no zero-point energy or correction for images. Where it has several, those within 0.1 eV of that one were tested too, and some lower ones, as where its prefactor is large. Its rate adds the waiting time over any of them that lengthens the wait by a quarter or more in some method. An untested one may still be the slowest. A rate is along that one way, and counts no time in any minimum but the start. A hop's end may fall further. A single hop may be undone, so these aren't the activation energies of diffusion. A hop is a site's lowest of its sort in r²SCAN, even where the defect would sooner ionise. A site has no value where none of that sort was converged, and may have none where its search suggests a lower one, so those that have one needn't be typical. Nor has it one in a method in which the hop is shallow, with a filled level at its start or a counted saddle over the conduction edge or within 0.3 eV of it. Against the RPA at the same structures, 36 barriers of defects with H were on average 12% lower in r²SCAN, and 7 to 8% in HSE06 and DD-PBE0, while HISS's scattered by 12%. For 24 of bare vacancies, the root mean square difference was 5% in HSE06 and DD-PBE0, 10% in r²SCAN and 14% in HISS. Converged again in cells eight times as large, in r²SCAN at the lower cutoff, 61 barriers moved by 0.10 eV (root mean square; 12% of their mean), and most where the defect rearranges the film widely. Nine more had saddles whose filled level lay over r²SCAN's conduction edge or within 0.3 eV of it, and at least four of those ionised. Even with their electrons kept at the defect, the nine fell by 25% on average (17% in HSE06 at those structures), and two by over 75%. We found no measured barrier or rate that is known to be this defect's, so these values are unchecked. Models of films' anneals and transistors' drift that were built on like calculations have missed their tests against measurements."], "members": [{"member": "cell 1, site 102 (In2Ga2)", "HSE06": 1.31, "DD-PBE0": 1.33, "HISS": 1.61, "HSE06, relaxed": 1.31}, {"member": "cell 2, site 76 (InGa2)", "r²SCAN": 0.93, "HSE06": 0.99, "DD-PBE0": 1.0, "HISS": 1.24, "HSE06, relaxed": 0.99}, {"member": "cell 3, site 142 (InGa2)", "r²SCAN": 1.0, "HSE06": 1.05, "DD-PBE0": 1.07, "HISS": 1.3, "HSE06, relaxed": 1.05}, {"member": "cell 4, site 170 (In3)", "HSE06": 1.45, "DD-PBE0": 1.47, "HISS": 1.76}, {"member": "cell 6, site 172 (In3Ga)", "HSE06": 0.9, "DD-PBE0": 0.91, "HISS": 0.97, "HSE06, relaxed": 0.89}, {"member": "cell 7, site 149 (In2Ga2)", "note": "In r²SCAN it would probably ionise first.", "HSE06": 1.66, "DD-PBE0": 1.7, "HISS": 2.07, "HSE06, relaxed": 1.64}, {"member": "cell 8, site 91 (In3Ga)", "HSE06": 1.07, "DD-PBE0": 1.08, "HISS": 1.2, "HSE06, relaxed": 1.17}], "agreement": {"margin": 0.05, "all methods": {"on_each_member's_sign": {"agree": 7, "disagree": 0}, "on_each_pair's_order": {"agree": 19, "disagree": 1, "too_close_to_tell": 1}}, "DD-PBE0 against HSE06": {"on_each_member's_sign": {"agree": 7, "disagree": 0}, "on_each_pair's_order": {"agree": 20, "disagree": 0, "too_close_to_tell": 1}, "mean_difference": 0.0186, "mean_absolute_difference_as_percent_of_the_mean_size": 1.5, "mean_absolute_difference_in_changes_between_members_as_percent_of_their_mean_size": 3.5}, "HISS against HSE06": {"on_each_member's_sign": {"agree": 7, "disagree": 0}, "on_each_pair's_order": {"agree": 19, "disagree": 0, "too_close_to_tell": 2}, "mean_difference": 0.246, "mean_absolute_difference_as_percent_of_the_mean_size": 20.4, "mean_absolute_difference_in_changes_between_members_as_percent_of_their_mean_size": 41.3}, "HSE06, relaxed against HSE06": {"on_each_member's_sign": {"agree": 6, "disagree": 0}, "on_each_pair's_order": {"agree": 14, "disagree": 0, "too_close_to_tell": 1}, "mean_difference": 0.0117, "mean_absolute_difference_as_percent_of_the_mean_size": 1.9, "mean_absolute_difference_in_changes_between_members_as_percent_of_their_mean_size": 13.2}, "r²SCAN against HSE06": {"on_each_member's_sign": {"agree": 2, "disagree": 0}, "on_each_pair's_order": {"agree": 1, "disagree": 0}, "mean_difference": -0.055, "mean_absolute_difference_as_percent_of_the_mean_size": 5.4, "mean_absolute_difference_in_changes_between_members_as_percent_of_their_mean_size": 16.7}}}]}